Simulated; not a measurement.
{"material": "amorphous Sc₂Sn₂O₇ on 4H-SiC", "family": "amorphous insulators on GaN and silicon carbide", "design": {"channel": "4H-SiC", "host": "Sc", "guest": "Sn", "share": 0.5, "nitrogen": 0}, "what": "one cell of amorphous Sc₂Sn₂O₇", "formula": "Sc20Sn20O70", "method": "Quenched from the melt with the learned potential PET-MAD, which also gave the vibrations, and relaxed with its cell in r²SCAN (our DFT code). The gap with vibrations is from one snapshot, so its difference from the gap at rest is noisy. A gap is at Γ. It passes over one filled level for every 20 anions, and up to as many empty ones that are spread over fewer than ten atoms. The optical permittivity is from r²SCAN in VASP.", "check_against_measurements": {"summary": "Barriers for holes were compared with 18 photoemission values from three groups, mostly of simple oxides on GaN. A change of insulator within one group's values was 0.63 eV off, against 1.03 eV for predicting no change, but among the metal oxides alone it was hardly better than predicting no change. Barriers for electrons failed the same check (1.6 eV off, no better than no change), and oxynitrides, the interface's own dipole and the other properties are unchecked.", "properties": {"barrier for holes": {"bar": "missed, with an error in a change of 0.63 eV, where 0.5 was allowed and predicting no change gives 1.03", "least_change_taken_as_resolved": "0.65 eV"}}, "failed": {"barrier for electrons": "an error in a change of 1.63 eV, against a bar of 0.50 and 1.60 for predicting no change"}}, "known_limit": "Against 12 measured cases on GaN and SiC, ten of this method's conduction edges were within about 0.8 eV, as often high as low. MgO's was about 3 eV too low, and that of an oxide of Al and Ti 1.5 eV too high. So a change in the barrier for electrons between insulators was no better than predicting none.", "caveats": ["By our own rule, a cell is partly crystallised if its cations' strongest Bragg peak is over half a perfect crystal's. Glassy ones have 0.15 to 0.4 of it, and some lie between.", "The hybrid's gaps of these glasses can miss those of real films by about 2 eV either way. Silica's is 9.9 eV against a measured 8.9 (Afanas'ev and Stesmans, 2000), and MgO's barriers on GaN are 2.3 eV for holes and 0.1 for electrons, against a measured 1.2 and 2.8 (Supardan and colleagues, 2019)."], "quench_ps": 14.4, "partly_crystallised": false, "density_g_cm3": 4.996, "optical_permittivity_zz": 3.964, "gap_ev": {"r2scan": 2.672, "hse06": 3.741, "dielectric_dependent_pbe0": 4.506, "dielectric_dependent_pbe0_with_vibrations": 4.234}, "cations": {"Sc": {"anions_around": 6.35, "median_bond_angstrom": 2.156}, "Sn": {"anions_around": 5.65, "median_bond_angstrom": 2.062}}, "largest_force_left_ev_angstrom": 0.031, "structure_from_learned_potential": {"lattice_angstrom": [[11.387, 0.0, 0.0], [0.0, 11.387, 0.0], [0.0, 0.0, 11.387]], "sites_fractional": [["O", 0.0636, 0.0454, 0.8756], ["Sc", 0.9494, 0.8432, 0.4151], ["O", 0.1863, 0.8599, 0.0659], ["O", 0.2163, 0.4248, 0.2361], ["Sc", 0.7058, 0.8954, 0.2876], ["O", 0.3956, 0.7832, 0.8077], ["Sc", 0.3518, 0.497, 0.1372], ["O", 0.129, 0.0732, 0.1541], ["O", 0.9401, 0.1631, 0.5005], ["Sn", 0.5581, 0.7209, 0.7266], ["O", 0.9675, 0.7987, 0.7636], ["Sn", 0.7035, 0.429, 0.5653], ["O", 0.2348, 0.6328, 0.137], ["Sn", 0.6043, 0.5339, 0.2741], ["O", 0.7237, 0.2799, 0.0835], ["O", 0.0004, 0.5488, 0.7072], ["O", 0.8651, 0.0239, 0.697], ["Sn", 0.7174, 0.9425, 0.6303], ["Sc", 0.082, 0.0919, 0.4434], ["O", 0.3105, 0.7862, 0.3286], ["O", 0.7775, 0.273, 0.7759], ["Sc", 0.8192, 0.1918, 0.6209], ["Sc", 0.9588, 0.1314, 0.2146], ["O", 0.6532, 0.1111, 0.6481], ["Sn", 0.0093, 0.2229, 0.9434], ["O", 0.5976, 0.0986, 0.9466], ["O", 0.8385, 0.7782, 0.2966], ["O", 0.3497, 0.0069, 0.1667], ["Sc", 0.1989, 0.2514, 0.1772], ["Sn", 0.5505, 0.3098, 0.102], ["O", 0.2525, 0.0105, 0.3937], ["O", 0.5636, 0.3454, 0.6417], ["Sn", 0.8763, 0.6775, 0.6811], ["O", 0.4031, 0.0102, 0.5975], ["O", 0.5799, 0.904, 0.7402], ["Sn", 0.4946, 0.9896, 0.0601], ["O", 0.4361, 0.8052, 0.0684], ["Sn", 0.1782, 0.2697, 0.6699], ["O", 0.2128, 0.9095, 0.7366], ["Sn", 0.2474, 0.9436, 0.5587], ["O", 0.9847, 0.5017, 0.3952], ["Sc", 0.8924, 0.4108, 0.7697], ["Sn", 0.5335, 0.5339, 0.919], ["O", 0.9722, 0.5436, 0.1728], ["O", 0.5756, 0.3568, 0.2762], ["O", 0.1948, 0.2049, 0.9731], ["O", 0.4835, 0.7068, 0.5702], ["Sn", 0.1183, 0.5832, 0.2597], ["Sn", 0.0286, 0.956, 0.7239], ["O", 0.0271, 0.2867, 0.1139], ["O", 0.5436, 0.4932, 0.0959], ["O", 0.247, 0.7694, 0.5559], ["O", 0.3701, 0.5701, 0.973], ["Sc", 0.3578, 0.6506, 0.4653], ["O", 0.3702, 0.3179, 0.0775], ["O", 0.8779, 0.3731, 0.5904], ["O", 0.7606, 0.5182, 0.1922], ["O", 0.1707, 0.6959, 0.8754], ["O", 0.0738, 0.7521, 0.3051], ["O", 0.5444, 0.1418, 0.1711], ["O", 0.016, 0.9823, 0.3204], ["O", 0.9006, 0.1145, 0.0357], ["O", 0.286, 0.3511, 0.7821], ["Sc", 0.8573, 0.6072, 0.3126], ["O", 0.0601, 0.9267, 0.5452], ["O", 0.7608, 0.5346, 0.7031], ["Sc", 0.1746, 0.8946, 0.2522], ["Sn", 0.8738, 0.3947, 0.1244], ["Sc", 0.6837, 0.2148, 0.323], ["O", 0.7275, 0.7648, 0.6556], ["O", 0.7265, 0.2732, 0.4776], ["O", 0.4473, 0.1625, 0.7689], ["O", 0.081, 0.2271, 0.3294], ["O", 0.3235, 0.2315, 0.308], ["O", 0.6206, 0.7162, 0.2642], ["Sc", 0.9511, 0.3232, 0.4248], ["Sn", 0.4149, 0.0793, 0.3136], ["Sc", 0.399, 0.4371, 0.6509], ["Sn", 0.4585, 0.7758, 0.2438], ["O", 0.911, 0.3837, 0.9484], ["O", 0.7721, 0.9247, 0.4653], ["O", 0.4053, 0.4743, 0.4812], ["O", 0.858, 0.2932, 0.2748], ["O", 0.5332, 0.3472, 0.9136], ["O", 0.244, 0.5643, 0.642], ["O", 0.6287, 0.6728, 0.8837], ["O", 0.9536, 0.6882, 0.5208], ["O", 0.1534, 0.1047, 0.6217], ["Sc", 0.2806, 0.3722, 0.4132], ["Sc", 0.4878, 0.1768, 0.582], ["Sc", 0.6186, 0.2138, 0.811], ["Sn", 0.2487, 0.7211, 0.7267], ["O", 0.0305, 0.2782, 0.7731], ["O", 0.7796, 0.0715, 0.248], ["O", 0.3608, 0.0278, 0.9366], ["O", 0.7076, 0.5367, 0.4254], ["O", 0.5373, 0.1445, 0.4179], ["O", 0.4319, 0.5888, 0.2789], ["Sc", 0.4217, 0.9759, 0.7689], ["Sc", 0.3581, 0.251, 0.9021], ["O", 0.6537, 0.9312, 0.1073], ["O", 0.4849, 0.5503, 0.7504], ["Sc", 0.7326, 0.0919, 0.0732], ["Sn", 0.2875, 0.7283, 0.9964], ["Sn", 0.192, 0.0211, 0.9994], ["Sn", 0.0805, 0.5488, 0.5465], ["O", 0.1211, 0.3688, 0.5339], ["O", 0.2022, 0.5626, 0.4152], ["O", 0.5225, 0.9282, 0.3122], ["O", 0.3314, 0.274, 0.5656]]}, "structure_after_r2scan": {"lattice_angstrom": [[11.226, -0.166, 0.257], [-0.166, 11.281, 0.004], [0.257, 0.004, 11.538]], "sites_fractional": [["O", 0.0508, 0.0405, 0.8751], ["Sc", 0.9466, 0.8453, 0.4162], ["O", 0.1855, 0.8559, 0.06], ["O", 0.2209, 0.4247, 0.2393], ["Sc", 0.7031, 0.8959, 0.2933], ["O", 0.3722, 0.7752, 0.8152], ["Sc", 0.3567, 0.4997, 0.1356], ["O", 0.134, 0.0729, 0.1473], ["O", 0.9455, 0.1626, 0.5041], ["Sn", 0.5464, 0.7236, 0.7342], ["O", 0.0, 0.7927, 0.7436], ["Sn", 0.7101, 0.4326, 0.5647], ["O", 0.2452, 0.6388, 0.1401], ["Sn", 0.6045, 0.5378, 0.2768], ["O", 0.7249, 0.2796, 0.0933], ["O", 0.0052, 0.5558, 0.7059], ["O", 0.861, 0.0215, 0.6984], ["Sn", 0.7111, 0.943, 0.6308], ["Sc", 0.0893, 0.095, 0.4394], ["O", 0.3092, 0.7847, 0.3378], ["O", 0.7769, 0.2727, 0.7774], ["Sc", 0.8214, 0.1938, 0.6221], ["Sc", 0.9596, 0.1288, 0.2137], ["O", 0.6528, 0.113, 0.6452], ["Sn", 0.011, 0.2273, 0.9427], ["O", 0.6006, 0.0924, 0.9468], ["O", 0.8369, 0.7811, 0.2995], ["O", 0.3534, 0.9875, 0.1793], ["Sc", 0.2033, 0.2518, 0.1787], ["Sn", 0.5498, 0.3104, 0.1032], ["O", 0.2554, 0.0108, 0.395], ["O", 0.5655, 0.3456, 0.637], ["Sn", 0.8776, 0.6802, 0.6793], ["O", 0.4005, 0.0112, 0.5957], ["O", 0.5663, 0.9066, 0.7407], ["Sn", 0.49, 0.9833, 0.0556], ["O", 0.4381, 0.7994, 0.066], ["Sn", 0.1785, 0.2733, 0.6676], ["O", 0.2124, 0.9141, 0.7366], ["Sn", 0.248, 0.9369, 0.5531], ["O", 0.9888, 0.4992, 0.3921], ["Sc", 0.8927, 0.4128, 0.7739], ["Sn", 0.5394, 0.5307, 0.9176], ["O", 0.9819, 0.5451, 0.1728], ["O", 0.57, 0.3599, 0.2755], ["O", 0.1929, 0.1993, 0.9559], ["O", 0.4812, 0.7157, 0.5783], ["Sn", 0.1255, 0.5826, 0.2629], ["Sn", 0.0299, 0.9687, 0.7164], ["O", 0.0353, 0.2921, 0.1077], ["O", 0.55, 0.494, 0.0918], ["O", 0.2323, 0.7637, 0.5641], ["O", 0.371, 0.5614, 0.9693], ["Sc", 0.3569, 0.6573, 0.4739], ["O", 0.3679, 0.314, 0.0773], ["O", 0.8841, 0.3776, 0.593], ["O", 0.7655, 0.5213, 0.1955], ["O", 0.156, 0.6728, 0.891], ["O", 0.0713, 0.749, 0.3052], ["O", 0.5397, 0.1404, 0.1683], ["O", 0.0202, 0.9832, 0.3197], ["O", 0.9028, 0.1153, 0.0401], ["O", 0.2874, 0.3539, 0.7776], ["Sc", 0.865, 0.6108, 0.3122], ["O", 0.0604, 0.929, 0.5404], ["O", 0.7628, 0.5346, 0.706], ["Sc", 0.1799, 0.8939, 0.2473], ["Sn", 0.8812, 0.3988, 0.1251], ["Sc", 0.6866, 0.2235, 0.3192], ["O", 0.7302, 0.7704, 0.6714], ["O", 0.7422, 0.2794, 0.4717], ["O", 0.4419, 0.1595, 0.77], ["O", 0.0778, 0.2254, 0.3222], ["O", 0.3242, 0.2287, 0.308], ["O", 0.6184, 0.7198, 0.2662], ["Sc", 0.9472, 0.3206, 0.4215], ["Sn", 0.4202, 0.0782, 0.3139], ["Sc", 0.401, 0.4449, 0.6484], ["Sn", 0.4558, 0.7779, 0.2408], ["O", 0.9115, 0.3862, 0.9496], ["O", 0.7705, 0.9233, 0.4687], ["O", 0.4149, 0.4828, 0.4806], ["O", 0.8623, 0.2942, 0.2706], ["O", 0.539, 0.3432, 0.9141], ["O", 0.2423, 0.5635, 0.6418], ["O", 0.6212, 0.6833, 0.8862], ["O", 0.9469, 0.6828, 0.5163], ["O", 0.1486, 0.1052, 0.6261], ["Sc", 0.2923, 0.3769, 0.4101], ["Sc", 0.4878, 0.1785, 0.5815], ["Sc", 0.6157, 0.2057, 0.8115], ["Sn", 0.2053, 0.7185, 0.7348], ["O", 0.0284, 0.2802, 0.7725], ["O", 0.7764, 0.0722, 0.2499], ["O", 0.3573, 0.0209, 0.9407], ["O", 0.709, 0.539, 0.4251], ["O", 0.5391, 0.1514, 0.4168], ["O", 0.4306, 0.5873, 0.2759], ["Sc", 0.4024, 0.9724, 0.7678], ["Sc", 0.3566, 0.2583, 0.8982], ["O", 0.6464, 0.9302, 0.1134], ["O", 0.4963, 0.5454, 0.7513], ["Sc", 0.7294, 0.0907, 0.0771], ["Sn", 0.2895, 0.7228, 0.9867], ["Sn", 0.18, 0.0155, 0.9895], ["Sn", 0.0792, 0.5433, 0.5424], ["O", 0.1237, 0.3649, 0.5296], ["O", 0.2078, 0.562, 0.4154], ["O", 0.5212, 0.9259, 0.3251], ["O", 0.3343, 0.2779, 0.5627]]}, "run_times": ["r²SCAN and HSE06 on the channel's crystal in our DFT code (8 atoms): 8 s on 16 vCPUs (Intel Xeon).", "melt, quench and vibrations of the glass with PET-MAD, 6 runs (110 atoms): 2,367 to 4,949 s each on 4 vCPUs (AMD EPYC).", "r²SCAN relaxation of the glass in our DFT code, 6 runs (110 atoms): 185 to 1,303 s each on 16 vCPUs (AMD EPYC, Intel Xeon).", "levels of the glass in our DFT code, once with HSE06 and twice with dielectric-dependent PBE0, 6 runs (110 atoms): 324 to 819 s each on 16 vCPUs (AMD EPYC, Intel Xeon).", "melt and quench of the insulator on the channel with PET-MAD, 10 runs (279 atoms): 785 to 2,337 s each on 16 vCPUs (AMD EPYC, Intel Xeon).", "r²SCAN relaxation of the stack in our DFT code, 10 runs (375 atoms): 186 to 452 s each on 16 vCPUs (AMD EPYC, Intel Xeon)."]}